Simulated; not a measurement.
{"formula": "C2H10K4N2OPbSe4", "space_group": "P-1", "property": "relaxed structure and formation energy", "method": {"name": "r²SCAN+rVV10", "program": "dft", "known_error": "On molecular and organic crystals with hydrogen in our tests, none with a Hubbard U, it put 14 formation energies 0.1 eV per atom below their measured enthalpies, and made volumes 5% too small, on average. Its competing phases and elements may have used any of our builds. Put on one zero, their energies agreed within 0.13 meV per atom in nine of ten, but about one magnetic run in fifty ended in another state."}, "notes": ["The values with spin–orbit coupling rest on a further run, with no atom moved. All the others leave it out.", "The hull is built from a list of measured and predicted phases of these elements, in the same method. Most of those were relaxed by a learned potential and then loosely by DFT, which in a few left the potential's cell as it was.", "Without spin–orbit coupling, which lowers free atoms of Tl, Pb, Bi and Po, the cohesive energy is too high.", "The formation energy leaves out zero-point energy, which matters with so much hydrogen, and in our tests those of compounds rich in N–H bonds lay 0.06 to 0.19 eV per atom below their measured enthalpies.", "An organic compound can lie far above the hull and still keep, since its bonds change only over high barriers.", "The groups are judged by their atoms' distances, and leave out bonds to metals.", "A label such as K1 counts that element's sites, in the structure's order.", "Our list of phases has no other structure of this formula, so none was compared."], "caution": "Some of these results are doubtful; see the notes after them.", "structure": {"cell": {"a": 7.989, "b": 8.163, "c": 12.644, "alpha": 92.79, "beta": 102.42, "gamma": 92.9}, "sites": [["K", "2i", 0.0147, 0.2527, 0.066], ["K", "2i", 0.2726, 0.5857, 0.5553], ["K", "2i", 0.2793, 0.3861, 0.8109], ["K", "2i", 0.3475, 0.1285, 0.3542], ["Pb", "2i", 0.2273, 0.6562, 0.2384], ["C", "2i", 0.0451, 0.9195, 0.501], ["C", "2i", 0.4143, 0.0277, 0.9707], ["O", "2i", 0.459, 0.6936, 0.7629], ["N", "2i", 0.1796, 0.9032, 0.598], ["N", "2i", 0.3943, 0.999, 0.8531], ["H", "2i", 0.051, 0.184, 0.5059], ["H", "2i", 0.099, 0.9053, 0.4285], ["H", "2i", 0.1248, 0.9054, 0.6637], ["H", "2i", 0.2644, 1.004, 0.6097], ["H", "2i", 0.2736, 0.0272, 0.8156], ["H", "2i", 0.3115, 0.9561, 0.996], ["H", "2i", 0.405, 0.1575, 0.9957], ["H", "2i", 0.4278, 0.7949, 0.7995], ["H", "2i", 0.4776, 0.0773, 0.8261], ["H", "2i", 0.4637, 0.3602, 0.1799], ["Se", "2i", 0.0382, 0.9061, 0.185], ["Se", "2i", 0.0577, 0.4241, 0.3154], ["Se", "2i", 0.3171, 0.5486, 0.0611], ["Se", "2i", 0.4907, 0.2463, 0.6169]], "relaxed_in": "r²SCAN+rVV10", "before_relaxation": {"source": "a measured one from the Crystallography Open Database", "space_group": "P-1", "cell": {"a": 8.038, "b": 8.196, "c": 12.694, "alpha": 92.6, "beta": 102.77, "gamma": 93.19}, "sites": [["K", "2i", 0.0105, 0.2524, 0.0664], ["K", "2i", 0.2735, 0.5826, 0.554], ["K", "2i", 0.2802, 0.3865, 0.8134], ["K", "2i", 0.3406, 0.1271, 0.3561], ["Pb", "2i", 0.2267, 0.657, 0.2381], ["C", "2i", 0.0401, 0.9178, 0.5009], ["C", "2i", 0.4159, 0.0289, 0.9711], ["O", "2i", 0.4624, 0.6952, 0.7587], ["N", "2i", 0.1788, 0.8988, 0.5956], ["N", "2i", 0.3925, 0.9985, 0.8534], ["H", "2i", 0.0505, 0.1703, 0.502], ["H", "2i", 0.0853, 0.9027, 0.4348], ["H", "2i", 0.1412, 0.9063, 0.6581], ["H", "2i", 0.2672, 0.9748, 0.5995], ["H", "2i", 0.288, 0.026, 0.818], ["H", "2i", 0.3217, 0.9704, 0.9958], ["H", "2i", 0.4124, 0.1475, 0.9885], ["H", "2i", 0.443, 0.766, 0.788], ["H", "2i", 0.46, 0.066, 0.832], ["H", "2i", 0.462, 0.34, 0.197], ["Se", "2i", 0.0397, 0.9022, 0.1846], ["Se", "2i", 0.0576, 0.4281, 0.3142], ["Se", "2i", 0.3139, 0.5466, 0.0643], ["Se", "2i", 0.4937, 0.2457, 0.619]]}}, "values": {"formation_energy_eV_per_atom": -0.659, "energy_above_hull_meV_per_atom": 41, "cohesive_energy_eV_per_atom": 3.53, "band_gap_eV": 1.63, "gap_is_direct": false, "least_direct_gap_eV": 1.66, "density_g_per_cm3": 3.13, "volume_Å3_per_atom": 16.72, "magnetic_order": "none", "formation_energy_with_spin_orbit_eV_per_atom": -0.655, "band_gap_with_spin_orbit_eV": 1.63, "least_direct_gap_with_spin_orbit_eV": 1.64, "covalent_groups_of_non_metals_per_formula_unit": {"C2H8N2": 1, "H2O": 1}, "dimensions_of_bonding": 3, "is_polar": false, "nearest_neighbours_Å": {"O–H": 0.98, "N–H": 1.02, "C–H": 1.1, "H–Se": 2.38, "Pb–Se": 2.62, "K–O": 2.77, "K–N": 2.79, "K–Se": 3.26}, "neighbours": {"K1": "5 Se at 3.26 to 3.34 Å [distorted KSe₅ trigonal bipyramid]", "K2": "1 N at 2.79 Å, 1 O at 2.80 Å (N–K–O 73°), 4 Se at 3.32 to 3.46 Å and 1 C at 3.37 Å", "K3": "1 O at 2.98 Å, 5 Se at 3.29 to 3.45 Å and 1 N at 3.37 Å", "K4": "1 O at 2.77 Å and 4 Se at 3.30 to 3.41 Å", "Pb": "4 Se (2 at 2.62, 1 at 2.63 and 1 at 2.64 Å) [PbSe₄ tetrahedron]", "C1": "2 H at 1.10 Å (105° apart), 1 N at 1.46 Å, 1 C at 1.53 Å (N–C–C 115°) and 1 K at 3.37 Å", "C2": "2 H at 1.10 Å (107° apart), 1 N at 1.47 Å and 1 C at 1.51 Å (N–C–C 110°)", "O": "2 H at 0.98 and 1.00 Å (105° apart) and 3 K (1 at 2.77, 1 at 2.80 and 1 at 2.98 Å)", "N1": "2 H at 1.02 Å (106° apart), 1 C at 1.46 Å and 1 K at 2.79 Å", "N2": "2 H at 1.02 Å (106° apart), 1 C at 1.47 Å and 1 K at 3.37 Å", "H1, H2, H6 and H7": "1 C at 1.10 Å", "H3": "1 N at 1.02 Å, facing 1 Se at 2.95 Å (N–H···Se 149°)", "H4 and H5": "1 N at 1.02 Å, facing 1 Se at 2.58 to 2.60 Å (N–H···Se 153 to 173°)", "H8": "1 O at 1.00 Å, facing 1 N at 1.82 Å (O–H···N 170°)", "H9": "1 N at 1.02 Å, facing 1 Se at 3.06 Å (N–H···Se 137°)", "H10": "1 O at 0.98 Å, facing 1 Se at 2.38 Å (O–H···Se 166°)", "Se1 and Se3": "1 H at 2.38 to 2.58 Å (bonded to another atom), 1 Pb at 2.62 to 2.63 Å and 4 K at 3.26 to 3.40 Å", "Se2": "1 Pb at 2.62 Å and 5 K at 3.32 to 3.41 Å", "Se4": "1 H at 2.60 Å (bonded to another atom), 1 Pb at 2.64 Å and 5 K at 3.35 to 3.46 Å"}, "shortest_distances_of_other_pairs_Å": {"K–K": 3.67, "K–Pb": 3.95}, "lowest_mixture_of_other_formulas": [{"formula": "NH3", "space_group": "P2_13", "share_of_atoms": 0.333, "formation_energy_eV_per_atom": -0.365, "structure_is_from": "the Materials Project"}, {"formula": "K2Se2", "space_group": "P-62m", "share_of_atoms": 0.208, "formation_energy_eV_per_atom": -1.11, "structure_is_from": "the Materials Project"}, {"formula": "CH4", "space_group": "I-43m", "share_of_atoms": 0.182, "formation_energy_eV_per_atom": -0.258, "structure_is_from": "the Materials Project"}, {"formula": "K2Pb2Se3", "space_group": "Fdd2", "share_of_atoms": 0.146, "formation_energy_eV_per_atom": -0.986, "structure_is_from": "our own calculations"}, {"formula": "K4(CO3)2·3H2O", "space_group": "C2/c", "share_of_atoms": 0.073, "formation_energy_eV_per_atom": -1.595, "structure_is_from": "the Materials Project"}, {"formula": "C", "share_of_atoms": 0.036}, {"formula": "K2CO3", "space_group": "P2_1/c", "share_of_atoms": 0.021, "formation_energy_eV_per_atom": -1.955, "structure_is_from": "the Materials Project"}], "energy_above_that_mixture_meV_per_atom": 41}, "measured": ["Measured at 100 K: a = 8.038 Å, b = 8.196 Å, c = 12.694 Å, α = 92.60°, β = 102.77° and γ = 93.19° (Thiele et al., Dalton Transactions, 2015; COD 7037271). The relaxed volume is 1.2% smaller. In the measured cell, the relaxed fractional coordinates put every atom but H within 0.07 Å of its measured place, and every H within 0.32 Å. A measured place of H is often rough, above all where it was found with X-rays, which hardly see H and put it too near the atom that it is bonded to.", "Measured: volume 16.93 Å³/atom (100 K, diffraction)."], "notes_on_the_results": {"notes": ["DFT reaches this structure both by itself and after a learned potential has taken the relaxation's first steps. No distortion of lower symmetry was looked for, except any that an order of spins or orbitals brings, so the crystal may be unstable against one.", "The formation energy is relative to bcc K, fcc Pb, graphite, O₂ molecules, N₂ molecules, H₂ molecules and trigonal Se.", "The relaxed crystal is itself among the listed phases, and the Materials Project or the COD lists a sample in its space group.", "No moments survive from a start with parallel spins.", "The band gap is indirect, from the zone-boundary point k = (0, 0, 0.5) to Γ. At their nearest, the two edges' k-points lie 0.25 Å⁻¹ apart. The least direct gap lies at Γ. Here k is in the reciprocal axes of the conventional cell.", "Spin–orbit coupling narrows the gap in r²SCAN+rVV10 little, if at all. In our tests on such compounds of Pb, Bi or Po, that gap was typically 20 to 30% narrower than HSE06's, which may itself be too wide."]}, "run_times": {"relaxation_and_ground_state": ["The learned potential PET-MAD, first guess at the structure, which DFT may not use (48 atoms): 26 s on 4 vCPUs (AMD EPYC).", "r²SCAN+rVV10 single point, 3 runs (48 atoms, 12 k-points): from 13 s to 18 s (spin-polarised) on 16 vCPUs (AMD EPYC), summing to 48 s.", "r²SCAN+rVV10 relaxation, 3 runs (48 atoms): from 33 s (12 k-points, 9 steps) to 43 s (12 k-points, 10 steps) on 16 vCPUs (AMD EPYC), summing to 1.9 min.", "r²SCAN+rVV10 single point with band energies, 2 runs (48 atoms, 12 k-points): 11 s (bands at 22 k-points) and 33 s (bands at 58 k-points) on 16 vCPUs (AMD EPYC).", "r²SCAN+rVV10+SOC single point with band energies (48 atoms, 12 k-points, bands at 13 k-points): 44 s on 16 vCPUs (AMD EPYC).", "Together these used 68 vCPU-minutes."]}}